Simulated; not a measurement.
{"formula": "CuZn2AlTe4", "space_group": "I-42m", "property": "lattice thermal conductivity", "of": {"temperature_K": 600}, "method": {"name": "the phonons' Boltzmann equation with three-phonon, four-phonon and isotope scattering, and wave-like tunnelling between branches, on forces from r²SCAN+rVV10", "program": "The DFT code, phono3py 4.13 and FourPhonon 1.3, with our own scripts for the force constants", "known_error": "In our test of r²SCAN near 300 K on 44 crystals that are bonded in three dimensions, it lay typically 13% above single crystals' measured values and 50% above polycrystals', and one in ten was off by a factor of 2."}, "notes": ["The crystal is taken as perfectly ordered, and any mixing of its elements on one kind of site, as in a solid solution, would usually lower the conductivity, and greatly if their masses differ widely.", "The conductivity is a mean over directions, for the perfect lattice as it is at 0 K, whether or not that survives to this temperature.", "The force constants were fitted to the forces in 140 randomly displaced supercells, with Born charges found by perturbation theory with r²SCAN.", "The strongest bonds set the cubic forces' share, which says little of a loosely held atom.", "The carriers' medians are weighted by the heat that each mode carries, and that of the free path needn't be the product of the other two. These medians follow whichever modes still carry the heat, so more scattering can raise them.", "Branches are counted from the lowest at each wavevector.", "The phonons' mesh has 1,210 wavevectors, and a listed mode's share of the heat is that of all its equivalent wavevectors together. The modes nearest Γ also stand for the longer waves that the mesh misses, so their shares, and those of the lowest frequencies, depend on the mesh. The four-phonon rates are sampled at random, so the lifetime and share of a mode that is scattered mostly that way can be far off.", "Tunnelling between branches is in the conductivity, and is left out of the shares of the heat and of the medians.", "The grains' walls are taken to scatter every phonon. The values by axis within one grain have the bulk crystal's tunnelling.", "Wavevectors q are in the reciprocal axes of the conventional cell.", "The values leave out spin–orbit coupling.", "The remaining notes are on the crystal's structure and ground state.", "r²SCAN+rVV10 puts Cu's and Ag's filled d levels too high, so such a compound's gap is typically 0.6 to 1.1 eV too narrow, and can close.", "With spin–orbit coupling a gap in r²SCAN+rVV10 is usually too narrow, so it needn't be nearer the real one than the gap without."], "values": {"conductivity_W_per_m_K": 5.4, "conductivity_by_axis_W_per_m_K": {"a": 5.4, "b": 5.4, "c": 5.4}, "isotopically_pure_conductivity_W_per_m_K": 5.5, "conductivity_in_100_nm_grains_W_per_m_K": 2.8, "conductivity_by_axis_within_one_100_nm_grain_W_per_m_K": {"a": 2.8, "b": 2.8, "c": 2.6}, "frequency_below_which_heat_is_carried_in_100_nm_grains_cm-1": {"50%": 43, "90%": 94}, "percent_of_heat_by_the_lowest_three_branches_in_100_nm_grains": 66, "lattice_thermal_diffusivity_mm2_per_s": 3.6, "isochoric_heat_capacity_MJ_per_m3_K": 1.48, "heat_carriers": {"median_free_path_nm": 100, "median_speed_km_per_s": 2.1, "median_lifetime_ps": 48, "percent_of_heat_capacity_that_carries_half_the_heat": 0.8}, "frequency_below_which_heat_is_carried_cm-1": {"50%": 32, "90%": 73}, "percent_of_heat_by_frequency_cm-1": {"0 to 20": 23, "20 to 30": 20, "30 to 40": 23, "40 to 50": 13, "50 to 60": 5, "60 to 70": 4, "70 to 80": 4, "80 to 90": 2, "90 to 100": 2, "over 100": 4}, "percent_of_heat_by_branch": {"1": 34, "2": 27, "3": 21, "4": 1, "5": 2, "6": 3, "7 to 24": 12}, "modes_that_carry_the_most_heat": [{"branch": 3, "at": "q = (1/11, 0, 0)", "equivalent_wavevectors": 4, "frequency_cm-1": 19, "speed_km_per_s": 3.7, "lifetime_ps": 130, "percent_of_heat": 3.9}, {"branch": 3, "at": "q = (1/11, 0, 1/5)", "equivalent_wavevectors": 8, "frequency_cm-1": 31, "speed_km_per_s": 3.9, "lifetime_ps": 64, "percent_of_heat": 3.8}, {"branch": 1, "at": "q = (1/11, 0, 0)", "equivalent_wavevectors": 4, "frequency_cm-1": 12, "speed_km_per_s": 2.4, "lifetime_ps": 300, "percent_of_heat": 3.5}, {"branch": 2, "at": "q = (1/11, 0, 0)", "equivalent_wavevectors": 4, "frequency_cm-1": 12, "speed_km_per_s": 2.4, "lifetime_ps": 250, "percent_of_heat": 2.9}, {"branch": 3, "at": "q = (0, 0, 1/5)", "equivalent_wavevectors": 2, "frequency_cm-1": 21, "speed_km_per_s": 3.7, "lifetime_ps": 160, "percent_of_heat": 2.5}, {"branch": 2, "at": "q = (1/11, 0, 1/5)", "equivalent_wavevectors": 8, "frequency_cm-1": 19, "speed_km_per_s": 2.4, "lifetime_ps": 99, "percent_of_heat": 2.3}, {"branch": 1, "at": "q = (1/11, 0, 1/5)", "equivalent_wavevectors": 8, "frequency_cm-1": 13, "speed_km_per_s": 1.7, "lifetime_ps": 210, "percent_of_heat": 2.2}, {"branch": 3, "at": "q = (1/11, 1/11, 1/5)", "equivalent_wavevectors": 8, "frequency_cm-1": 39, "speed_km_per_s": 4.1, "lifetime_ps": 38, "percent_of_heat": 2.1}], "heat_capacity_weighted_anharmonic_linewidth_percent_of_frequency": 3.0, "that_linewidth_without_four_phonon_scattering_percent": 1.1, "cubic_forces_at_classical_thermal_displacements_percent_of_harmonic": 29, "four_phonon_percent_of_heat_carrying_phonons_scattering": 27, "tunnelling_percent_of_conductivity": 3}, "structure": {"cell": {"a": 6.049, "c": 12.053}, "sites": [["Cu", "2a", 0, 0, 0], ["Zn", "4d", 0, 0.5, 0.25], ["Al", "2b", 0, 0, 0.5], ["Te", "8i", 0.2457, 0.2457, 0.1226]], "relaxed_in": "r²SCAN+rVV10", "starting_structure": "a calculated one from the Alexandria database"}, "ground_state": {"method": "r²SCAN+rVV10", "program": "dft", "energy_above_hull_meV_per_atom": 0, "magnetic_order": "none"}, "notes_on_the_results": {"notes": ["The conductivity would be 42% higher without four-phonon scattering, and 1% lower in the relaxation-time approximation.", "Our own correction for the longest sound waves, which phono3py's mesh samples poorly, gives 13% of the conductivity.", "Tunnelling isn't calculated again for the mean values without four-phonon scattering, with one isotope of each element and in grains, but is held at 0.14 W/(m K).", "By the fitted force constants, the lowest optical mode at Γ is 58 cm⁻¹, moving the atoms mostly perpendicular to c, with 56% of its kinetic energy on Te, 22% on Zn and 20% on Cu; and the lowest mode of the waves that double the cell, at q = (1/2, 1/2, 0), is 42 cm⁻¹, moving the atoms mostly perpendicular to c, with 61% of its kinetic energy on Te and 39% on Zn.", "A separate calculation of its harmonic spectrum, by frozen waves, found no imaginary mode at its own wavevectors."]}, "run_times": {"this_property": ["Drawing of randomly displaced supercells: 1 s on 4 vCPUs (AMD EPYC).", "r²SCAN+rVV10 single point, 128 runs: from 9 s (40 atoms, 6 k-points) to 33 s (32 atoms, 12 k-points) on 16 vCPUs (AMD EPYC), summing to 27 min.", "r²SCAN+rVV10 single point, 16 runs (24 atoms, 9 k-points): 18 to 28 s each on 4 vCPUs, summing to 6.0 min.", "r²SCAN DFPT permittivity and Born charges with their ground state (8 atoms, 75 k-points, 7×7×7 k-mesh for the density and further k-points of its own for the field's response): 41 s on 16 vCPUs (AMD EPYC).", "phono3py and FourPhonon, phonon Boltzmann transport with three-phonon scattering and randomly sampled four-phonon processes, after a fit of force constants to given forces (8 atoms, 1,210 three-phonon q-points): 2.2 min on 16 vCPUs (AMD EPYC).", "Together these used 8.5 vCPU-hours."]}}